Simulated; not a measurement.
{"formula": "TlSnCl3", "space_group": "Cmcm", "property": "refractive index and optical absorption", "method": {"name": "r²SCAN+rVV10 by independent particles, moved to HSE06's gap, without excitons, local fields, phonons or spin–orbit coupling", "program": "dft", "known_error": "In our tests on 54 crystals with direct gaps over 1.2 eV, it missed the refractive index measured below the gap by 3% on average, while Abbe numbers were about a quarter too high, and absorption near the edge was often only half the measured."}, "notes": ["If p, d or f levels of Tl form a band edge, spin–orbit coupling mixes them, which can brighten a weak or forbidden transition, though not one that parity forbids, and can shrink the spread between polarisations.", "The onsets share the error of HSE06's gap. In our tests on 150 semiconductors to which it gave 1 to 4 eV, HSE06 missed the measured gap by 0.3 eV on average, and was up to about 1 eV too narrow in ionic ones.", "If this is a halide perovskite, its gap with the coupling is far too narrow: in our tests by 0.5 eV with germanium, and in static cubic cells by 1.1 to 2.1 with tin and 1.5 with lead.", "Coordinates of k are in the reciprocal axes of the conventional cell.", "The remaining notes are on the crystal's structure and ground state.", "Without spin–orbit coupling, the gap in r²SCAN+rVV10 of a halide of Tl or Pb is typically about 10% too narrow.", "With spin–orbit coupling a gap in r²SCAN+rVV10 is usually too narrow, so it needn't be nearer the real one than the gap without."], "caution": "Some of these results are doubtful; see the notes after them.", "values": {"refractive_index_at_long_wavelengths": 2.2, "electronic_permittivity": 4.84, "refractive_index_at_589_nm": 2.33, "refractive_index_at_589_nm_by_polarisation": {"along a": 2.33, "along b": 2.26, "along c": 2.38}, "birefringence_at_long_wavelengths": 0.082, "birefringence_at_589_nm": 0.124, "abbe_number": 12, "onset_of_direct_absorption_at_1_per_μm_eV": 3.17, "onset_above_band_gap_eV": 0.58, "onset_of_direct_absorption_at_10_per_μm_eV": 3.43, "direct_absorption_at_589_nm_per_μm": 0, "efficiency_of_an_ideal_solar_cell_0.5_μm_thick_by_direct_absorption_percent": 3.4}, "structure": {"cell": {"a": 4.185, "b": 13.052, "c": 10.615}, "sites": [["Tl", "4c", 0, 0.2497, 0.25], ["Sn", "4a", 0, 0, 0], ["Cl", "4c", 0, 0.932, 0.25], ["Cl", "8f", 0, 0.3581, 0.5519]], "relaxed_in": "r²SCAN+rVV10", "starting_structure": "a calculated one from the Open Quantum Materials Database"}, "ground_state": {"method": "r²SCAN+rVV10", "program": "dft", "energy_above_hull_meV_per_atom": 33, "magnetic_order": "none"}, "notes_on_the_results": {"notes": ["Every transition is moved up by 0.52 eV, which makes the least direct gap 2.90 eV, as in HSE06. The band gap in HSE06 is 2.59 eV, and without phonons nothing is absorbed between the two.", "The transition across r²SCAN+rVV10's least direct gap, at the zone-boundary point k = (0, 1, 0), is weak: its Kane energy 2|p|²/m is 0.78 eV, as a mean over polarisations (0.00 along a, 2.3 along b and 0.00 along c). The first transition at that point whose mean Kane energy is 1 eV or more lies 1.04 eV higher.", "Some polarisation reaches 1 per μm at 2.93 eV, and at 3.57 eV all of them do, a spread of 0.64 eV. By axis, it is first reached at 3.57 eV along a, 2.93 eV along b and 3.31 eV along c.", "Up to 10 eV, the mean ε₂, smoothed by 0.1 eV, has peaks of 3.9 at 4.3 eV, 8.4 at 6.2 eV and 6.4 at 7.3 eV.", "Sunlight (AM1.5G) offers 5.1 mA/cm² above the band gap of 2.59 eV, of which a film 500 nm thick on a mirror, with no reflection at its front, absorbs 1.6 by direct transitions. With only the radiative loss of a perfect absorber with that gap, a film's efficiency would be 3.4%. With so indirect a gap a real film also absorbs with a phonon's help, as silicon does, and could be far more efficient.", "Spin–orbit coupling, which is left out, narrows the least direct gap by 0.11 eV, and may move the onsets by as much.", "The remaining notes are on the crystal's structure and ground state.", "Another structure of this formula, one built by analogy with a form of CsSnCl₃, in space group P2_1/c, lies 23 meV per atom below the crystal."]}, "run_times": {"this_property": ["HSE06 single point with band energies (10 atoms, 48 k-points, bands at 2 k-points): 24 s on 16 vCPUs (Intel Xeon).", "r²SCAN+rVV10 single point with independent-particle optics (10 atoms, 81 k-points, 100 bands, k·p interpolation between the k-points): 74 s on 4 vCPUs (Intel Xeon).", "r²SCAN+rVV10 single point with independent-particle optics (10 atoms, 81 k-points, 1 k-point for the optics, 19 empty bands): 38 s on 4 vCPUs (Intel Xeon).", "Together these used 14 vCPU-minutes."]}}